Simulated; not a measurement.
{"material": "amorphous Si₆₀Mg₄₀ oxynitride with 46% N", "nominal_atomic_percent": {"Mg": 17.39, "N": 26.01, "O": 30.53, "Si": 26.08}, "how_its_cells_were_made": "The learned potential PET-MAD-S 1.6 cooled 6 melts of about 100 atoms (starting temperature 3700 to 3900 K) at 82 to 86 K/ps, with its pressure corrected to DFT's, to 45% of their starting temperature, and then to 300 K in a few ps. VASP, in r²SCAN+rVV10 without spin, then relaxed each glass's atoms and volume at 0 K. Springs kept the hot anions from pairing. So fast a quench leaves more disorder than a real glass has, and the composition may really crystallise or unmix.", "cell": "Number 6 of 6. One cell's values scatter about the glass's.", "atoms_in_the_cell": {"Mg": 17, "N": 26, "O": 30, "Si": 26}, "structure": {"method": "A learned potential's quench, last relaxed in r²SCAN+rVV10 by our DFT code.", "cubic_cell_side_angstrom": 10.475, "positions_angstrom": {"Mg": [[4.5, 4.26, 8.54], [2.19, 4.29, 3.46], [6.48, 7.03, 7.63], [5.89, 0.98, 10.01], [2.04, 9.97, 3.15], [8.56, 2.64, 10.14], [0.6, 0.59, 5.24], [2.83, 0.83, 8.33], [9.04, 7.88, 6.32], [8.95, 2.84, 5.18], [7.41, 5.34, 4.44], [1.76, 7.01, 2.02], [4.15, 8.55, 9.62], [9.22, 6.73, 9.72], [1.95, 6.41, 9.34], [7.2, 2.52, 2.55], [0.32, 10.09, 10.16]], "N": [[6.72, 2.69, 8.46], [6.85, 9.67, 4.22], [8.78, 9.64, 2.16], [8.18, 1.3, 4.07], [8.92, 6.65, 2.48], [5.67, 2.19, 4.03], [3.03, 2.6, 4.18], [4.1, 2.11, 1.52], [9.98, 1.3, 0.75], [8.35, 7.84, 8.2], [0.69, 8.41, 2.83], [0.34, 5.26, 9.94], [7.59, 5.74, 0.09], [3.66, 9.31, 7.61], [1.81, 9.2, 5.26], [1.54, 3.12, 1.21], [3.36, 5.99, 2.94], [6.03, 0.68, 6.32], [7.18, 3.68, 5.85], [1.99, 0.23, 1.04], [9.6, 9.38, 4.93], [0.74, 5.31, 2.46], [4.54, 3.07, 6.54], [3.21, 6.82, 5.76], [1.97, 1.89, 6.75], [7.28, 1.46, 0.86]], "O": [[3.01, 5.34, 8.13], [5.47, 6.74, 1.41], [7.48, 7.1, 5.32], [6.13, 5.18, 7.77], [4.54, 10.1, 0.26], [3.34, 2.72, 9.47], [9.24, 4.02, 1.19], [5.83, 8.54, 6.48], [9.33, 4.62, 4.37], [0.6, 5.21, 7.21], [2.33, 4.48, 5.63], [5.19, 5.03, 4.68], [1.68, 7.43, 7.54], [10.25, 8.09, 0.36], [6.35, 9.73, 8.67], [0.06, 6.84, 4.86], [3.0, 7.1, 0.46], [0.85, 0.41, 8.49], [7.22, 8.35, 0.18], [3.86, 4.67, 0.55], [8.7, 10.16, 9.84], [5.41, 7.12, 9.33], [3.92, 0.17, 2.96], [4.76, 0.94, 8.32], [8.74, 4.59, 8.1], [9.87, 1.66, 6.44], [0.82, 1.1, 3.27], [0.01, 2.89, 8.69], [7.17, 4.51, 2.64], [5.18, 7.57, 4.11]], "Si": [[10.36, 4.5, 8.45], [9.69, 8.2, 1.91], [6.36, 8.25, 4.95], [8.12, 5.29, 1.59], [5.3, 9.91, 7.34], [4.15, 6.35, 4.41], [6.64, 0.83, 4.74], [3.63, 0.44, 1.28], [6.43, 6.93, 0.1], [2.19, 5.76, 6.77], [0.47, 8.43, 4.5], [2.9, 2.92, 5.84], [0.51, 1.73, 7.6], [4.16, 1.85, 3.26], [0.89, 1.47, 1.65], [7.26, 4.06, 7.56], [8.56, 0.4, 0.95], [8.51, 10.09, 3.81], [5.59, 3.53, 5.24], [2.68, 8.36, 6.51], [4.01, 6.08, 1.38], [3.16, 3.15, 0.52], [5.63, 1.96, 7.38], [0.38, 4.42, 1.03], [7.73, 9.0, 9.22], [10.04, 5.83, 3.58]]}}, "density": {"method": "The volume that VASP's r²SCAN+rVV10 gave after the learned potential's quench.", "known_error": "It was 4% from the measured density (root mean square) in 45 oxide glasses and dense films.", "g_per_cm3": 2.87}, "thermal_conductivity": {"method": "Calculated by the harmonic theory of Allen and Feldman, in r²SCAN+rVV10 without spin, by our plane-wave PAW DFT code. That relaxed the cell's atoms again at its volume, to 0.003 eV/Å, and found its force constants by perturbation theory, at 500 eV and Γ. They were interpolated to 4×4×4 wavevectors, with the long-ranged forces of the Born charges. A mode's diffusivity sums its couplings to the others by the heat flux, and we gave that sum's delta function a Gaussian's standard deviation of 1.6 meV, which is four spacings of the lower half of the modes. The modes have Bose–Einstein statistics, and the structure is frozen at every temperature. Anharmonicity, the long free paths of sound waves, any electrons' heat and a film's interfaces are left out.", "known_error": "It usually reads low, and it failed its check on films. For about 55 bulk oxide glasses at room temperature, it gave a median 0.8 of the measured value, and 0.65 to 1.1 for eight in ten. About a quarter of those were measured as diffusivities, which we multiplied by our own heat capacities. For 19 oxide and nitride films the median was 0.8 too, but that range was 0.5 to 1.6, and it predicted the changes between one laboratory's films no better than assuming none. In–Zn and In–Ga–Zn oxides read 0.45 to 0.75, and no oxide of Hf or Zr could be checked. Other temperatures are nearly unchecked, and the cold values can be much lower still, as Si₃N₄'s was at 100 K.", "at_300_k_w_per_m_k": 1.13, "along_x_y_and_z_at_300_k_w_per_m_k": [1.13, 1.16, 1.12], "by_temperature_w_per_m_k": {"100 K": 0.469, "150 K": 0.717, "200 K": 0.9, "250 K": 1.03, "300 K": 1.13, "400 K": 1.26, "500 K": 1.34, "600 K": 1.39}}, "dielectric_response": {"method": "Perturbation theory in r²SCAN+rVV10 by our DFT code, on a shifted 2×2×2 mesh, with the ions' part from the harmonic modes at Γ. One soft mode can dominate that part in a cell.", "known_error": "These weren't themselves checked against measurements. In 356 oxide cells both constants were a median 2% above those of a method in VASP, whose static constant erred by about 25% against measured oxides. That one was 1.6 to 1.8 times too high for five of nine films with much La or Zr, and only 0.4 to 0.6 of the four highest measured constants, those of Nb₂O₅, SrTa₂O₆, LaLuO₃ and a bismuth borate.", "electronic_dielectric_constant": 3.2, "static_dielectric_constant": 8.54, "mean_born_charges_e": {"Mg": 2.03, "N": -2.22, "O": -1.9, "Si": 3.08}}, "run_times": ["r²SCAN+rVV10 relaxation, perturbation theory with a field and Allen–Feldman sums in our DFT code (99 atoms): 384 s on 16 vCPUs (AMD EPYC)."]}